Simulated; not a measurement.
{"formula": "Ag2HgGeTe3Se", "space_group": "Cm", "property": "point defect", "of": {"defect": "Te vacancy", "site": ["Te", "2a", 0.6693, 0, 0.2061]}, "method": {"name": "r²SCAN+rVV10 supercell at one k-point, searched from several starting structures in PBEsol, corrected for its size, and set against HSE06's band edges", "program": "VASP 6.6.1, with our DFT code for the band edges and the permittivity, and pydefect 0.10.1 for the correction", "known_error": "Seven anion vacancies' levels were 0.6 eV from measured ones on average; formation energies were 0.5 eV off for Schottky and Frenkel pairs, nearly all in halides, and a like calculation of neutral oxygen vacancies was 0.8 eV off."}, "notes": ["Only the nearest neighbours are listed, so longer bonds may be left out.", "The remaining notes are on the crystal's structure and ground state.", "The ground state's two gaps alone don't show whether spin–orbit coupling has inverted the bands.", "r²SCAN+rVV10 puts Cu's and Ag's filled d levels too high, so such a compound's gap is typically 0.6 to 1.1 eV too narrow, and can close.", "With spin–orbit coupling a gap in r²SCAN+rVV10 is usually too narrow, unless the bands are inverted, so it needn't be nearer the real one than the gap without."], "caution": "Some of these results are doubtful; see the notes after them.", "values": {"host_band_gap_eV": 0.52, "stable_charges": [0], "further_charges_may_be_stable": true, "transition_levels": [], "formation_energy_with_fermi_level_at_valence_band_top_eV": {"0": 1.28}, "formation_energy_with_fermi_level_in_mid_gap_eV": 1.28, "growth_for_these_energies": {"favours_the_defect": "most", "chemical_potentials_from_elements_at_0_K_eV": {"Te": -0.09}, "in_equilibrium_with": ["the phases into which the crystal would decompose, in its place", "solid GeSe₂ from the Materials Project", "solid Hg₂GeTe₄ (structure by analogy)", "solid GeSe from Alexandria", "solid HgTe from the Materials Project"]}, "opposite_growth": {"chemical_potentials_from_elements_at_0_K_eV": {"Te": 0.0}, "in_equilibrium_with": ["the phases into which the crystal would decompose, in its place", "elemental Te"], "adds_to_formation_energy_eV": 0.09}}, "structure": {"cell": {"a": 8.814, "b": 8.83, "c": 7.515, "beta": 125.11}, "sites": [["Ag", "4b", 0, 0.2282, 0], ["Hg", "2a", 0.5667, 0, 0.4969], ["Ge", "2a", 0.0344, 0, 0.4705], ["Te", "2a", 0.6693, 0, 0.2061], ["Te", "4b", 0.1261, 0.2315, 0.7309], ["Se", "2a", 0.1574, 0, 0.2616]], "relaxed_in": "r²SCAN+rVV10", "starting_structure": "a calculated one from the Open Quantum Materials Database"}, "ground_state": {"method": "r²SCAN+rVV10", "program": "our DFT code", "energy_above_hull_meV_per_atom": 27, "magnetic_order": "none"}, "notes_on_the_results": {"notes": ["Charges from +2 to 0 were calculated, in a supercell of 48 atoms whose images lie 11.6 Å apart. There, at one mean-value k-point, away from Γ, VASP relaxed seven defect structures with PBEsol, and then, with r²SCAN+rVV10, the best at each charge that the defect held. A relaxation stops, often at its first step in the second functional, once it is predicted to gain under 4 meV more in the first or 8 meV in the second, and that gain is counted. One that runs out of steps may have up to 50 meV left. The size correction (after Kumagai and Oba) uses a static permittivity taken as 13.0 to 16.6 by axis. In our DFT code's perturbation theory with r²SCAN a polar vibration is too near zero in frequency to fix the permittivity, and that vibration is taken as real and very soft. That functional gives this crystal a direct gap of only 0.18 eV, so the permittivity is a rough one, from a coarse k-mesh that avoids the points of high symmetry. Of two sites it is on the one that is lowest at a charge of +2, by 0.03 eV in PBEsol. Its other charges were started only there, and on another site its levels may differ.", "Aligned by the mean electrostatic potential, HSE06's valence-band top lies 0.27 eV below r²SCAN+rVV10's, and its conduction-band bottom 0.10 eV above r²SCAN+rVV10's, whose gap is 0.15 eV with the supercell's settings. These values leave out spin–orbit coupling, which narrows the ground state's gap by 0.11 eV. Unless it is said below, a deep level stays put while those edges move, so its depth changes by that edge's shift.", "The defect is neutral at every Fermi level, with no level in the gap.", "At a charge of 0, one Hg atom nearby moves 1.0 Å away from the site, and then has 1 Se at 2.65 Å and 2 Te at 2.75 Å.", "These energies put the crystal 27 meV per atom above its competing phases of other formulas, which is within the functional's error, so it is taken as level with them, which narrows the chemical potentials' range or fixes them.", "No run was made at a negative charge, since the search stops where PBEsol shows no level of the defect's own for more electrons, so such a state isn't ruled out.", "The remaining notes are on the crystal's structure and ground state.", "The crystal's relaxation moved far from the starting structure."]}, "run_times": {"this_property": ["Our DFT code, r²SCAN single point, 2 runs (8 atoms): 5 s (36 k-points) and 20 s (180 k-points) on 4 vCPUs.", "Our DFT code, r²SCAN single point with band energies, 3 runs (8 atoms): from 15 s (100 k-points, bands at 5 k-points) to 36 s (100 k-points, bands at 146 k-points) on 4 vCPUs, summing to 66 s.", "Our DFT code, r²SCAN single point with band energies (8 atoms, 100 k-points, bands at 5 k-points): 3 s on one H100 GPU.", "Our DFT code, HSE06 single point with band energies, 2 runs (8 atoms, 75 k-points): 1.9 min (bands at 2 k-points) and 3.6 min (bands at 5 k-points) on 16 vCPUs (AMD EPYC).", "Our DFT code, HSE06 single point (8 atoms, 75 k-points): 72 s on 16 vCPUs (AMD EPYC).", "Our DFT code, r²SCAN DFPT permittivity and Born charges with their ground state (8 atoms, 32 k-points): 5.5 min on 4 vCPUs (AMD EPYC 9R45).", "Our DFT code, r²SCAN DFPT Γ-point phonons with their ground state (8 atoms, 32 k-points): 24 min on 4 vCPUs (AMD EPYC 9R45).", "pydefect, finite-size charge corrections, 4 runs: 2 s each on 4 vCPUs (Intel Xeon), summing to 8 s.", "Its runs, timed or not, include those on the perfect crystal, and any on an element, but not those behind its hull of competing phases."]}}